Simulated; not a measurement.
{"formula": "Ni5SbSe2", "space_group": "I4/mmm", "property": "Bader charges", "method": {"name": "r²SCAN+rVV10, with Bader's analysis of the density", "program": "our DFT code", "known_error": "In our tests on over 100 crystals, our DFT code's and VASP's mean charges of an element differed by 0.01 e in the median, and by about 0.3 e at most, in perchlorates, where our DFT code's match a calculation with all the electrons."}, "notes": ["Sites are numbered by element in the order of the structure's list, and are given only where an element's atoms differ by 0.05 e or more.", "A Bader charge is not an oxidation state: in a salt it's usually smaller, and in an alloy it also counts how the atoms share the space.", "Our own script averages the atoms' charges, and gives any maximum of the density on a bond between two like atoms of a non-metal or metalloid to those atoms.", "Electrons between the atoms, as in an electride, count as an atom's unless the density has a maximum there.", "The values leave out spin–orbit coupling."], "values": {"mean_charges_e": {"Ni": 0.07, "Sb": 0.34, "Se": -0.35}, "charges_of_unlike_sites_e": {"Ni1": -0.1, "Ni2": 0.11}, "mean_basin_volumes_Å3": {"Ni": 11.5, "Sb": 16.0, "Se": 24.1}}, "structure": {"cell": {"a": 3.705, "c": 17.75}, "sites": [["Ni", "2a", 0, 0, 0], ["Ni", "8g", 0, 0.5, 0.1013], ["Sb", "2b", 0, 0, 0.5], ["Se", "4e", 0, 0, 0.1799]], "relaxed_in": "r²SCAN+rVV10", "starting_structure": "a calculated one from the Alexandria database"}, "ground_state": {"method": "r²SCAN+rVV10", "program": "our DFT code", "energy_above_hull_meV_per_atom": 0, "magnetic_order": "none"}, "run_times": {"this_property": ["Our DFT code, r²SCAN+rVV10 single point with Bader charges (8 atoms, 800 k-points): 27 s on 4 vCPUs (AMD EPYC)."]}}